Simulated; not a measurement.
{"formula": "CaPd2", "space_group": "Fd-3m", "property": "surface energy and work function", "of": {"face": "(1 0 0)", "termination": "half a plane of Ca, with 2 Pd at 0.96 Å beneath it as cut"}, "method": {"name": "r²SCAN on a slab", "program": "dft", "known_error": "In our r²SCAN tests, work functions were 0.2 eV too low on average and up to 0.7 (37 faces of 16 crystals), and five elements' mean surface energies within 21% of measurement; compounds' are untested."}, "notes": ["The surface stress is rough: in our test on one face of a metal, it went from 0.8 to 1.9 N/m with the mesh and the thickness.", "The cut leaves half of one plane on each side, and a face that ends in a whole plane can have very different values.", "The cut breaks 34.0 Ca–Pd (3.18 Å), 13.6 Pd–Pd (2.71 Å) and 6.8 Ca–Ca (3.32 Å) bonds per nm², for the two new faces together.", "The slab is bare and stoichiometric. A learned potential (PET-OMat) chose its cut and starting positions, from which r²SCAN relaxed it. A reconstruction may have been missed, and no other thickness was tried."], "caution": "The crystal's structure or ground state is in some doubt; see the notes after the results.", "values": {"surface_energy_J_per_m2": 1.23, "work_function_eV": 3.43, "tensile_surface_stress_averaged_over_directions_N_per_m": 1.1, "outer_atoms_move_out_from_slab_middle_A": {"Ca": -0.26}}, "structure": {"origin_choice": 2, "cell": {"a": 7.668}, "sites": [["Ca", "8a", 0.125, 0.125, 0.125], ["Pd", "16d", 0.5, 0.5, 0.5]], "relaxed_in": "r²SCAN", "starting_structure": "a calculated one from the Materials Project", "slab": {"atoms": 48, "thickness_A": 15.3, "surface_cell": {"a": 7.67, "b": 7.67, "gamma": 90.0}}}, "ground_state": {"method": "r²SCAN", "program": "dft", "energy_above_hull_meV_per_atom": 0, "magnetic_order": "none"}, "notes_on_the_results": {"notes": ["Another cut of this face gives 1.33 J/m², as the mean of its two sides.", "Another cut of this face gives 1.29 J/m².", "The remaining notes are on the crystal's structure and ground state.", "Learned potentials relaxed some other structures of this formula and put them higher, and DFT didn't calculate them, so one may still be lower."]}, "run_times": {"this_property": ["The learned potential PET-OMat, first guess at the structure, which DFT may not use (6 atoms): 8 s on 4 vCPUs (AMD EPYC).", "The learned potential PET-OMat, screening and relaxations of candidate slabs, 3 runs (at most 112 atoms): from 33 s (1 face) to 2.0 min (7 faces) on 16 vCPUs (AMD EPYC), summing to 3.2 min.", "r²SCAN relaxation in a fixed cell, 7 runs (cell with vacuum, 4 steps): from 21 s (24 atoms, 49 k-points) to 75 s (30 atoms, 35 k-points) on 16 vCPUs (AMD EPYC), summing to 5.4 min.", "r²SCAN single point, 10 runs: from 22 s (24 atoms, 100 k-points, cell with vacuum) to 81 s (30 atoms, 80 k-points, cell with vacuum) on 16 vCPUs (AMD EPYC), summing to 8.3 min.", "r²SCAN single point, 3 runs (6 atoms): from 25 s (1,500 k-points) to 46 s (1,920 k-points) on 4 vCPUs (AMD EPYC), summing to 1.9 min.", "Together these used 4.7 vCPU-hours.", "These runs were for 7 cuts of its faces together."]}}